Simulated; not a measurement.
{"formula": "AuPO4", "space_group": "C2/c", "property": "surface energy and band edges", "of": {"face": "(1 1 -1)", "termination": "O (out of PO2), with PO (out of PO2) at 1.39 Å and O at 1.49 Å beneath it as cut"}, "method": {"name": "r²SCAN on a slab, with HSE06 for the band edges that are marked so", "program": "dft", "known_error": "In our tests on ten faces, ionisation energies were on average 0.4 eV off in HSE06 and 0.8 in r²SCAN, and up to 1.1 and 1.7 too low (MgO), and seven faces' affinities 0.3 and 0.4 eV off on average, and up to 0.9 and 1.2; the surface energy is untested."}, "notes": ["The band edges are the crystal's own, and leave out the face's states in the gap.", "The cut isn't flat, but goes round some atoms.", "The cut breaks 4.8 Au–O (1.99 Å) bonds per nm², for the two new faces together.", "The slab is bare and stoichiometric. A learned potential (PET-OMat) chose its cut and starting positions, from which r²SCAN relaxed it, with its middle held. A reconstruction may have been missed.", "The values leave out spin–orbit coupling.", "The remaining notes are on the crystal's structure and ground state.", "In our tests on compounds of Rh, Ir, Pd, Pt or Au with oxygen or a halogen, the gap in r²SCAN was typically 30 to 50% narrower than HSE06's, which may itself be too wide."], "caution": "Some of these results are doubtful; see the notes after them.", "structure": {"cell": {"a": 7.73, "b": 5.743, "c": 7.73, "beta": 97.72}, "sites": [["Au", "4c", 0.25, 0.25, 0], ["P", "4e", 0, 0.0757, 0.25], ["O", "8f", 0.0205, 0.2267, 0.0882], ["O", "8f", 0.1693, 0.069, 0.7858]], "relaxed_in": "r²SCAN", "starting_structure": "a calculated one from the Materials Project", "slab": {"atoms": 60, "thickness_A": 20.4, "surface_cell": {"a": 4.81, "b": 8.66, "gamma": 86.3}}}, "values": {"surface_energy_J_per_m2": 0.67, "ionisation_energy_eV": 8.1, "electron_affinity_eV": 5.87, "ionisation_energy_hse06_eV": 9.03, "electron_affinity_hse06_eV": 5.46, "gap_at_face_eV": 2.1, "empty_surface_states_below_conduction_bottom_eV": 0.14, "tensile_surface_stress_averaged_over_directions_N_per_m": -0.6, "outer_atoms_move_out_from_slab_middle_A": {"O": -0.84}}, "ground_state": {"method": "r²SCAN", "program": "dft", "energy_above_hull_meV_per_atom": 0, "magnetic_order": "none"}, "notes_on_the_results": {"notes": ["Relaxing moves O atoms by up to 1.2 Å, so the values are of a face that has rearranged, and may no longer end as it was cut."]}, "run_times": {"this_property": ["The learned potential PET-OMat, first guess at the structure, which DFT may not use (12 atoms): 15 s on 4 vCPUs (AMD EPYC).", "The learned potential PET-OMat, screening and relaxations of candidate slabs, 3 runs (at most 128 atoms): from 2.9 min (1 face) to 12 min (14 faces) on 16 vCPUs (AMD EPYC), summing to 20 min.", "r²SCAN relaxation in a fixed cell (36 atoms, 8 k-points, cell with vacuum, 6 steps): 81 s on 4 vCPUs (Intel Xeon 6975P-C).", "r²SCAN relaxation in a fixed cell (60 atoms, 8 k-points, cell with vacuum, 7 steps): 5 s on one H100 GPU.", "r²SCAN relaxation in a fixed cell, 8 runs (cell with vacuum): from 46 s (48 atoms, 9 k-points, 8 steps) to 15 min (120 atoms, 20 k-points, 10 steps) on 16 vCPUs (Intel Xeon), summing to 44 min.", "r²SCAN single point, 6 runs: from 6 s (12 atoms, 90 k-points) to 76 s (60 atoms, 15 k-points, cell with vacuum) on 4 vCPUs, summing to 3.2 min.", "r²SCAN single point, 17 runs: from 12 s (24 atoms, 54 k-points) to 8.8 min (120 atoms, 48 k-points, cell with vacuum) on 16 vCPUs (Intel Xeon), summing to 44 min.", "r²SCAN single point with band energies, 3 runs (cell with vacuum): from 37 s (60 atoms, 15 k-points, bands at 29 k-points) to 9.8 min (120 atoms, 42 k-points, bands at 17 k-points) on 16 vCPUs, summing to 12 min.", "r²SCAN single point with band energies, 2 runs (12 atoms, bands at 1 k-point): 7 s (48 k-points) and 8 s (63 k-points) on 4 vCPUs (Intel Xeon).", "HSE06 single point with band energies (12 atoms, 63 k-points, bands at 3 k-points): 16 s on 16 vCPUs (Intel Xeon).", "HSE06 single point, 4 runs (cell with vacuum): from 69 s (36 atoms, 6 k-points) to 9.2 min (72 atoms, 10 k-points) on 16 vCPUs (Intel Xeon), summing to 20 min.", "Together these used 38 vCPU-hours and 5 s of an H100.", "These runs were for 5 cuts of its faces together."]}}